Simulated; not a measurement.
{"formula": "Zr5MnZn4", "space_group": "P4/mmm", "property": "surface energy and work function", "of": {"face": "(0 0 1)", "terminations": ["Zn, with Zr at 1.66 Å, Zn at 3.33 Å, Zr at 5.00 Å, Zn at 6.66 Å, Zr at 8.34 Å and Zn at 10.00 Å beneath it as cut", "Zr, with Mn at 1.69 Å beneath it as cut"]}, "method": {"name": "r²SCAN on a slab", "program": "dft", "known_error": "In our r²SCAN tests on four faces of Fe and Ni, work functions were 0.25 to 1.0 eV too low, and Fe's mean surface energy matched measurement; other magnets' are untested."}, "notes": ["The slab was started in the crystal's magnetic order, and no other was tried at the face.", "The surface stress is rough: in our test on one face of a metal, it went from 0.8 to 1.9 N/m with the mesh and the thickness.", "The moments are sizes, for each element's outermost atoms, however deep those lie. Each is within a sphere whose radius is about 0.4 of its atom's shortest bond, so a change in that bond at the face changes the value by that alone.", "The cut breaks 36.4 Zr–Zn (2.90 Å), 9.1 Mn–Zn (3.39 Å) and 9.1 Zr–Zr (3.37 Å) bonds per nm², for the two new faces together.", "The slab's two sides differ, so its energy and stress are their means, and any pair of numbers is in the order of the terminations.", "The slab is bare and stoichiometric. A learned potential (PET-OMat) chose its cut and starting positions, from which r²SCAN relaxed it, with its middle held. A reconstruction may have been missed, and no other thickness was tried.", "The remaining notes are on the crystal's structure and ground state.", "r²SCAN can give a metal moments that are too large, or that the real one lacks, and can choose the wrong order."], "caution": "The crystal's structure or ground state is in some doubt; see the notes after the results.", "values": {"mean_surface_energy_J_per_m2": 1.67, "work_function_eV": [4.21, 3.47], "mean_tensile_surface_stress_averaged_over_directions_N_per_m": 2.2, "outer_atoms_move_out_from_slab_middle_A": [{"Zn": 0.04}, {"Zr": -0.26}], "moment_within_spheres_of_topmost_atoms_μB": [{"Zr": 0.07, "Mn": 3.4}, {"Zr": 0.66, "Mn": 2.88}], "their_moment_within_spheres_in_the_crystal_μB": [{"Zr": 0.02, "Mn": 3.4}, {"Zr": 0.45, "Mn": 3.4}]}, "structure": {"cell": {"a": 3.316, "c": 16.786}, "sites": [["Zr", "1a", 0, 0, 0], ["Zr", "2g", 0, 0, 0.1988], ["Zr", "2g", 0, 0, 0.3993], ["Mn", "1d", 0.5, 0.5, 0.5], ["Zn", "2h", 0.5, 0.5, 0.0991], ["Zn", "2h", 0.5, 0.5, 0.2978]], "relaxed_in": "r²SCAN", "starting_structure": "a calculated one from the Alexandria database", "slab": {"atoms": 40, "thickness_A": 67.1, "surface_cell": {"a": 3.32, "b": 3.32, "gamma": 90.0}}}, "ground_state": {"method": "r²SCAN", "program": "dft", "energy_above_hull_meV_per_atom": 31, "magnetic_order": "antiferromagnetic", "kind_of_order_is_decided_in_this_method": false}, "notes_on_the_results": {"notes": ["The remaining notes are on the crystal's structure and ground state.", "The magnetic order is undecided, since the lowest states are too close to rank with confidence."]}, "run_times": {"this_property": ["The learned potential PET-OMat, first guess at the structure, which DFT may not use (40 atoms): 10 s on 4 vCPUs (AMD EPYC).", "The learned potential PET-OMat, screening and relaxations of candidate slabs (at most 96 atoms, 1 face): 76 s on 16 vCPUs (AMD EPYC).", "r²SCAN relaxation in a fixed cell (40 atoms, 121 k-points, spin-polarised, cell with vacuum, 6 steps): 4.5 min on 16 vCPUs (AMD EPYC).", "r²SCAN single point, 2 runs (40 atoms, 289 k-points, spin-polarised): 3.3 min and 8.2 min (cell with vacuum) on 16 vCPUs (Intel Xeon).", "Together these used 4.6 vCPU-hours."]}}